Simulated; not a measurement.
{"formula": "FeIr2", "space_group": "I4/mmm", "property": "optical response and colour of a metal", "method": {"name": "r²SCAN", "program": "dft", "known_error": "In our tests on 21 metals, its reflectance near 633 nm missed the measured one by 4 percentage points in the median, but by 19 to 28 in copper, TiN and AuAl₂, and in an earlier test by 38 in VN."}, "notes": ["The spectrum is that of independent particles, without local fields or spin–orbit coupling. The free electrons' damping isn't calculated, but taken as 0.1 eV. The transitions between bands are smeared by 0.1 eV, and their lifetimes, which would smooth peaks and dips, are left out.", "A reflectance is a flat surface's at normal incidence, and the colour is that of its mirror reflection in daylight. They and ε are means over polarisations. The film is free-standing and has that mean ε, and the sunlight is AM1.5G. The sphere is far smaller than the wavelength, and a value for a range is a mean over photon energy.", "These are the figures of the magnetic order that is given, and can change much with that order. The plasma energy and colour can be far off if the moments are false.", "The lowest plasmon is taken as the first energy at which ε₁ rises through zero with an ε₂ under 2, or under 5 if that zero is sharp.", "The remaining notes are on the crystal's structure and ground state.", "r²SCAN puts the magnetic metals Cr, Fe and Co too low in energy beside many of their compounds, so one that has been made can seem unstable, most of all where that element is among its competing phases.", "r²SCAN can give a metal moments that are too large, or that the real one lacks, and can choose the wrong order."], "structure": {"cell": {"a": 2.722, "c": 10.957}, "sites": [["Fe", "2a", 0, 0, 0], ["Ir", "4e", 0, 0, 0.3379]], "relaxed_in": "r²SCAN", "starting_structure": "a calculated one from the Alexandria database"}, "values": {"unscreened_plasma_energy_of_free_electrons_eV": 5.1, "least_unscreened_plasma_energy_over_polarisations_eV": 4.33, "polarisation_of_plasmon_and_onset": "across c", "lowest_plasmon_eV": null, "interband_onset_eV": null, "reflectance_percent": {"450 nm": 69, "550 nm": 70, "633 nm": 71, "650 nm": 70}, "permittivity_at_633_nm": {"ε1": -14, "ε2": 41}, "interband_ε2": {"0.5 eV": 159, "0.75 eV": 108, "1 eV": 81, "1.25 eV": 64, "1.5 eV": 53, "2 eV": 40, "3 eV": 22, "5 eV": 7.3}, "plasmonic_quality_−ε1/ε2_at_633_nm": 0.35, "colour_CIELAB": {"L*": 87, "a*": 0, "b*": 1, "C*": 1}, "sunlight_absorbed_by_an_opaque_piece_percent": 27, "daylight_through_a_10_nm_film_percent": 10, "width_of_hyperbolic_range_eV": 0.0, "absorption_of_a_small_sphere_in_water_um2_per_um3": {"400 to 700 nm": 8.1, "700 to 1350 nm": 2.3}, "mean_interband_ε2_from_800_to_2500_nm": 88}, "ground_state": {"method": "r²SCAN", "program": "dft", "energy_above_hull_meV_per_atom": 70, "magnetic_order": "antiferromagnetic"}, "notes_on_the_results": {"notes": ["The free electrons' plasma energy is 5.10 eV (5.4 across c and 4.3 along c). The plasmon is given for light polarised across c, where the crystal conducts best. That polarisation's ε₁ first rises through zero at 8.37 eV, but with an ε₂ of 3.6 that is too damped to count as a plasmon. With such a loss a zero counts only if its width is under a fifth of its energy, and this one's width is 3.35 eV. That polarisation has no plasmon up to 24 eV.", "For light polarised across c, the ε₂ of the transitions between bands is already over 1 at 0.3 eV, the lowest energy that is looked at, so no onset is given.", "At 633 nm, depending on the polarisation, the reflectance runs from 69 to 72%, a contrast of 4 points by the unrounded values.", "The absorption of a small sphere of it in water has no strong, clear peak between 0.5 and 5 eV, but rises to 64 μm² per μm³ by 5 eV. The sphere's plasmon needs ε₁ near −3.5 and a small ε₂.", "The remaining notes are on the crystal's structure and ground state.", "Another structure of this formula, one from Alexandria in space group C2/m, lies 20 meV per atom below the crystal."]}, "run_times": {"this_property": ["r²SCAN single point with independent-particle optics (6 atoms, 1,050 k-points, 525-point k-mesh for the optics, 108 bands, k·p interpolation between the k-points, spin-polarised): 2.3 min on 4 vCPUs (AMD EPYC)."]}}